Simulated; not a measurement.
{"formula": "Pb3Si2O7", "space_group": "R-3c", "property": "band gap", "method": {"name": "HSE06, without phonons or spin–orbit coupling, but for the values that name the coupling", "program": "dft", "known_error": "In our tests on 150 semiconductors to which it gave 1 to 4 eV, HSE06 missed the measured gap by 0.3 eV on average, and was up to about 1 eV too narrow in ionic ones."}, "notes": ["The change that spin–orbit coupling makes to the gap is from HSE06 made self-consistent with it."], "values": {"band_gap_eV": 3.71, "gap_type": "direct", "valence_top_at": "Γ", "conduction_bottom_at": "Γ", "least_direct_gap_eV": 3.71, "band_gap_with_spin_orbit_eV": 3.66, "least_direct_gap_with_spin_orbit_eV": 3.66}, "structure": {"cell": {"a": 10.263, "c": 38.479}, "sites": [["Pb", "6a", 0, 0, 0.25], ["Pb", "12c", 0, 0, 0.1588], ["Pb", "36f", 0.0344, 0.2775, 0.4621], ["Si", "36f", 0.0037, 0.4026, 0.5485], ["O", "18e", 0.377, 0, 0.25], ["O", "36f", 0.0414, 0.1992, 0.2068], ["O", "36f", 0.0385, 0.468, 0.0591], ["O", "36f", 0.0359, 0.2645, 0.6502]], "relaxed_in": "r²SCAN", "starting_structure": "a measured one from the Crystallography Open Database"}, "ground_state": {"method": "r²SCAN", "program": "dft", "energy_above_hull_meV_per_atom": 0, "band_gap_eV": 3.11, "band_gap_with_spin_orbit_eV": 3.03, "magnetic_order": "none"}, "run_times": {"this_property": ["HSE06 single point with band energies (72 atoms, 4 k-points, bands at 2 k-points): 35 s on 32 vCPUs (AMD EPYC).", "HSE06 single point (72 atoms, 4 k-points): 28 s on 32 vCPUs (Intel Xeon).", "HSE06+SOC single point (72 atoms, 4 k-points): 4.3 min on 32 vCPUs (Intel Xeon).", "Together these used 2.9 vCPU-hours."]}}